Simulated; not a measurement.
{"formula": "MoTe2", "space_group": "P6_3/mmc", "property": "point defect", "of": {"defect": "interstitial Mo"}, "method": {"name": "r²SCAN+rVV10 supercell at one k-point, searched from several starting structures in PBEsol, corrected for its size, and set against HSE06's band edges, with the energies of the states that are stable or nearly so from a larger supercell of 114 atoms", "program": "VASP 6.6.1, with our DFT code for the band edges and the permittivity, our DFT code for the search for higher spins, and pydefect 0.10.1 for the correction", "known_error": "This sort of defect wasn't checked systematically, but donors' levels deeper than 0.1 eV were 0.4 eV from measured ones on average, and anion vacancies' 0.6 eV; formation energies were 0.5 eV off for Schottky and Frenkel pairs, nearly all in halides, and a like calculation of neutral oxygen vacancies was 0.8 eV off; those tests had no larger supercell."}, "notes": ["Charges from +4 to −2 were calculated, in a supercell of 54 atoms whose images lie 10.6 Å apart. There, at one mean-value k-point, away from Γ, VASP relaxed 21 defect structures with PBEsol, and then, with r²SCAN+rVV10, the best at each charge that the defect held. A relaxation stops, often at its first step in the second functional, once it is predicted to gain under 4 meV more in the first or 8 meV in the second, and that gain is counted. One that runs out of steps may have up to 50 meV left. The size correction (after Kumagai and Oba) uses a static permittivity of 9 to 20 by axis.", "Where Mo has a partly filled d or f shell, its levels are less sure, since r²SCAN misplaces such a shell.", "The remaining notes are on the crystal's structure and ground state.", "Without spin–orbit coupling, a narrow gap in r²SCAN+rVV10 of a compound of Sb, Te, Hg or Tl can be too wide as well as too narrow."], "caution": "Some of these results are doubtful; see the notes after them.", "structure": {"cell": {"a": 3.542, "c": 14.18}, "sites": [["Mo", "2c", "1/3", "2/3", 0.25], ["Te", "4f", "1/3", "2/3", 0.6234]], "relaxed_in": "r²SCAN+rVV10", "starting_structure": "a measured one from the Crystallography Open Database"}, "values": {"host_band_gap_eV": 1.19, "stable_charges": null, "transition_levels": [{"charges": "+2/+1", "above_valence_band_eV": null, "below_conduction_band_eV": null}, {"charges": "+1/0", "above_valence_band_eV": 0.71, "below_conduction_band_eV": 0.48}, {"charges": "0/-1", "above_valence_band_eV": 1.13, "below_conduction_band_eV": 0.05}], "formation_energy_with_fermi_level_at_valence_band_top_eV": {"+2": null, "+1": 2.29, "0": 3.0, "-1": 4.13, "-2": 5.58}, "formation_energy_with_fermi_level_in_mid_gap_eV": 2.88, "growth_for_these_energies": {"favours_the_defect": "most", "chemical_potentials_from_elements_at_0_K_eV": {"Mo": -0.2}, "in_equilibrium_with": ["solid Mo₃Te₄ from the Materials Project"]}, "opposite_growth": {"chemical_potentials_from_elements_at_0_K_eV": {"Mo": -0.92}, "in_equilibrium_with": ["elemental Te"], "adds_to_formation_energy_eV": 0.72}, "unpaired_electrons": {"+2": 0, "+1": 1, "0": null, "-1": 1}, "capture_of_a_carrier": {"charge_before": 0, "captures": "hole", "zero_phonon_line_eV": 0.71, "relaxation_energy_eV": 0.01, "mean_phonon_energy_meV": null, "huang_rhys_factor": null, "classical_barrier_to_nonradiative_capture_eV": null, "emission_peak_if_radiative_eV": 0.7, "emission_width_at_300_K_eV": 0.05}}, "ground_state": {"method": "r²SCAN+rVV10", "program": "our DFT code", "energy_above_hull_meV_per_atom": 0, "magnetic_order": "none"}, "notes_on_the_results": {"notes": ["Aligned by the mean electrostatic potential, HSE06's valence-band top lies 0.22 eV below r²SCAN+rVV10's, and its conduction-band bottom 0.11 eV above r²SCAN+rVV10's, whose gap is 0.86 eV with the supercell's settings. These values leave out spin–orbit coupling, which narrows the ground state's gap by 0.02 eV. Unless it is said below, a deep level stays put while those edges move, so its depth changes by that edge's shift.", "With r²SCAN+rVV10, VASP also relaxed the states that are stable or nearly so in a larger supercell, of 114 atoms whose images lie 15.4 Å apart, and corrected them likewise. That changed their energies by −0.42 eV at +2, −0.40 eV at +1, −0.39 eV at 0, −0.39 eV at −1 and −0.33 eV at −2. The results include those changes, while the structures, the relaxation that follows a capture and any other state's energy are the first cell's. Counting from the valence-band top, the first cell alone gave (+2/+1) at 0.43 eV; (+1/0) at 0.70 eV; (0/−1) at 1.14 eV. Not all of that is settled. A still larger cell might move the formation energy by up to as much again, either way.", "At a charge of +2, it has 3 Mo at 2.46 Å and 6 Te at 2.76 Å. At a charge of +1, with one unpaired electron and 73% of the atoms' spin on four Mo, it has 3 Mo at 2.47 Å and 6 Te at 2.75 Å. At a charge of 0, with two unpaired electrons and 58% of the atoms' spin on three Mo, it has 3 Mo at 2.46 to 2.52 Å and 6 Te at 2.71 to 2.79 Å. At a charge of −1, with one unpaired electron and 48% of the atoms' spin on one Mo, it has 3 Mo at 2.46 to 2.52 Å and 6 Te at 2.71 to 2.78 Å.", "At a charge of −2 it or the atoms near it can rearrange, but the best such structure that was found seems to miss being stable by 0.26 eV (which isn't settled) where it comes nearest: it has 3 Mo at 2.39 to 2.57 Å and 6 Te at 2.66 to 2.90 Å, and one Mo atom has moved 0.7 Å away from it.", "From its element at 0 K, whatever else that would form, it costs 0.20 eV less.", "Where a closed shell's last filled and first empty orbitals lay close in energy and were at least partly localised, our DFT code relaxed it in r²SCAN+rVV10 both without spin and as a triplet, in the first supercell. For the charge of 0, where they lay 0.18 eV apart, the triplet was then relaxed in VASP too, and there it lies 0.13 eV lower than the closed shell, and so takes its place. So the spin at 0 is unsure in r²SCAN+rVV10. For the charge of −2, where they lay 0.16 eV apart, the triplet was then relaxed in VASP too, and there it lies 0.05 eV higher than the closed shell. So the spin at −2 is unsure in r²SCAN+rVV10. The spins' order may differ in the larger supercell, where they weren't compared. No state with opposed spins and no net moment was sought.", "At a charge of 0 the defect can capture a hole from the valence-band top, which frees 0.71 eV. The atoms then move, and give 0.01 eV to phonons, so the emission peaks at 0.70 eV. They relax too little within the cell for the phonons' energy to be told from noise, but by a classical estimate the band is 0.05 eV wide at half its height at 300 K. As it came, that energy is 34 meV, for a Huang–Rhys factor of 0.3, which is only for information. The two states' parabolas cross 12.3 eV up, which is the classical barrier to capture without light. Any error in HSE06's gap passes into these energies. With so little relaxation the barrier can't be told from noise either. In our tests in GaN, this method's emission peaks were 0.15 to 0.9 eV too low.", "This method gives each carrier all of its band edge's move from r²SCAN to HSE06, or none of it, though a carrier may really take a part. Carriers that several atoms near the defect share, or that spread widely only in the larger supercell, are given none, which may leave the calculated state too low at a charge of +2. So the energy at a charge of +2 turns on that, and isn't settled. That leaves the list of stable charges and the level (+2/+1) unsettled.", "These further numbers aren't settled. At a charge of +1 the search for a trapped electron found one that is bound by 0.75 eV, but only 13% of it lies on its leading atom. The distortion that traps the electron costs 0.07 eV, so that its light would peak at 0.36 eV.", "These numbers aren't settled, and are only for information. The charges that came out stable are +2, +1, 0 and −1. With the Fermi level at the valence-band top, the formation energy came out at 1.83 eV at a charge of +2. Counted from the valence-band top, the runs put the level (+2/+1) at 0.46 eV.", "The level (0/−1) lies inside r²SCAN's own conduction band, and would leave the gap if it moved with that edge to HSE06's. The level (0/−1) lies so near the conduction-band bottom that the charge −1 may not be stable. Each charge's spin was chosen in PBEsol, unless a triplet was run as above, and at a k-point that splits degenerate levels, so a higher one may be the true one. Only the nearest neighbours are listed, so longer bonds may be left out."]}, "run_times": {"this_property": ["Our DFT code, r²SCAN single point, 2 runs (6 atoms): 9 s (363 k-points) and 11 s (98 k-points) on 4 vCPUs.", "Our DFT code, r²SCAN single point with band energies, 3 runs (6 atoms): from 5 s (243 k-points, bands at 14 k-points) to 10 s (243 k-points, bands at 91 k-points) on 4 vCPUs, summing to 21 s.", "Our DFT code, HSE06 single point with band energies (6 atoms, 128 k-points, bands at 3 k-points): 39 s on 16 vCPUs (AMD EPYC).", "Our DFT code, HSE06 single point (6 atoms, 128 k-points): 21 s on 16 vCPUs (AMD EPYC).", "Our DFT code, r²SCAN DFPT Γ-point phonons, permittivity and Born charges with their ground state (6 atoms, 243 k-points, 243-point k-mesh for the density and further k-points of its own for the field's response): 24 s on 16 vCPUs (AMD EPYC).", "pydefect, finite-size charge corrections, 36 runs: 2 to 10 s each on 4 vCPUs, summing to 1.9 min.", "Our DFT code, r²SCAN+rVV10 relaxation of a supercell's atoms, to compare its spins, 4 runs (55 atoms, 1 k-point): from 74 s (2 steps) to 15 min (spin-polarised, 7 steps) on 4 vCPUs (Intel Xeon), summing to 22 min.", "Its runs, timed or not, include those on the perfect crystal, and any on an element, but not those behind its hull of competing phases."]}}